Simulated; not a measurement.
{"formula": "Cu2ScInO4", "space_group": "P-3m1", "property": "point defect", "of": {"defect": "Sc on Cu's site"}, "method": {"name": "HSE06 supercell at one k-point, with the atoms held where r²SCAN left them after a search in PBEsol, and corrected for its size", "program": "VASP 6.6.1, with our DFT code for the band gap and the permittivities, and pydefect 0.10.1 for the correction"}, "notes": ["Charges from +2 to 0 were calculated, in a supercell of 72 atoms whose images lie 9.8 Å apart. There, at one mean-value k-point, away from Γ, VASP relaxed eleven defect structures with PBEsol, and then, with r²SCAN, the best at each charge that the defect held. A relaxation stops, often at its first step in the second functional, once it is predicted to gain under 4 meV more in the first or 8 meV in the second, and that gain is counted. One that runs out of steps may have up to 50 meV left. The size correction (after Kumagai and Oba) uses a static permittivity of 7.3 to 12.2 by axis.", "Only the nearest neighbours are listed, so longer bonds may be left out.", "The remaining notes are on the crystal's structure and ground state.", "r²SCAN binds monovalent Cu in oxides too weakly against divalent Cu and the metal, by about 0.1 eV for each Cu atom in our test against measurement. So it makes Cu₂O unstable against CuO and Cu, though the real one is stable.", "r²SCAN puts Cu's and Ag's filled d levels too high, so such a compound's gap is typically 0.8 to 1.5 eV too narrow, and can close."], "caution": "Some of these results are doubtful; see the notes after them.", "values": {"host_band_gap_eV": 2.11, "stable_charges": [2, 1, 0], "further_charges_may_be_stable": true, "transition_levels": [{"charges": "+2/+1", "above_valence_band_eV": null, "below_conduction_band_eV": null}, {"charges": "+1/0", "above_valence_band_eV": null, "below_conduction_band_eV": null}]}, "structure": {"cell": {"a": 3.26, "c": 11.46}, "sites": [["Cu", "2d", "1/3", "2/3", 0.2455], ["Sc", "1a", 0, 0, 0], ["In", "1b", 0, 0, 0.5], ["O", "2d", "1/3", "2/3", 0.0871], ["O", "2d", "1/3", "2/3", 0.4056]], "relaxed_in": "r²SCAN", "starting_structure": "a calculated one from the Open Quantum Materials Database"}, "ground_state": {"method": "r²SCAN", "program": "our DFT code", "energy_above_hull_meV_per_atom": 19, "magnetic_order": "none"}, "notes_on_the_results": {"notes": ["VASP then ran HSE06 on three of the defect's structures and on the perfect cell, with the atoms held. Those are the states that were stable in r²SCAN or might become so, with any other spin that lay lowest in PBEsol but that neither of the two could hold, and the hybrid hasn't tested any other charge. The valence-band top is the perfect cell's highest level, moved by r²SCAN's step from its k-point to the true top, and the gap of 2.1 eV is HSE06's by our DFT code.", "A carrier is widely spread in the hybrid. In so small a cell its exchange with itself and the size correction then make its level too deep, so that isn't settled.", "As the Fermi level rises through the gap, the defect's charge goes from +2 to +1, then 0. (+2/+1) isn't settled, and came out 2.04 eV above the valence-band top and 0.06 eV below the conduction-band bottom. (+1/0) isn't settled, and came out 2.07 eV above the valence-band top and 0.04 eV below the conduction-band bottom. No negative state was found to be stable in the gap.", "Counting from the valence-band top, the study from r²SCAN's energies, in the same gap, has (+2/+1) not settled; (+1/0) not settled. Not all of that study's levels are settled.", "At a charge of +2, it has 3 O at 1.93 to 2.28 Å, where Cu had 2 O at 1.82 Å, and lies 1.2 Å off the site. At a charge of +1, with one unpaired electron, it has 3 O at 1.95 to 2.23 Å, where Cu had 2 O at 1.82 Å, and lies 1.2 Å off the site. At a charge of 0, it has 2 O at 1.96 Å, where Cu had 2 O at 1.82 Å.", "At a charge of +1 a carrier has a wide orbital, which in so small a cell gains up to 0.14 eV too much by exchange with itself, so it may be bound that much less.", "Where Sc has a partly filled d or f shell, its levels are less sure, since its structures and spins come from semilocal functionals, and a hybrid too can misplace such a shell. No run was made at a negative charge, since the search stops where PBEsol shows no level of the defect's own for more electrons, so such a state isn't ruled out."], "on_the_method": {"known_error": "This sort of defect wasn't checked systematically, but donors' levels deeper than 0.1 eV were 0.3 eV from measured ones on average, and anion vacancies' 0.5 eV."}}, "run_times": {"this_property": ["Our DFT code, r²SCAN single point (8 atoms, 98 k-points): 5 s on 4 vCPUs (Intel Xeon).", "Our DFT code, HSE06 single point with band energies (8 atoms, 192 k-points, bands at 4 k-points): 53 s on 16 vCPUs (Intel Xeon).", "Our DFT code, r²SCAN single point with band energies (8 atoms, 225 k-points, bands at 4 k-points): 4 s on 4 vCPUs (Intel Xeon).", "Our DFT code, r²SCAN DFPT Γ-point phonons, permittivity and Born charges with their ground state (8 atoms, 192 k-points, further k-points of its own for the field's response): 23 s on 16 vCPUs (AMD EPYC).", "pydefect, finite-size charge corrections, 9 runs: 2 to 3 s each on 4 vCPUs, summing to 20 s.", "Its runs, timed or not, include those on the perfect crystal, and the semilocal search for the defect's structures."]}}